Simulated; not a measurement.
{"formula": "MnGe2F6", "space_group": "C2/c", "property": "altermagnetism and spin splitting", "method": {"name": "r²SCAN+U+rVV10 (U = 1.7 eV on Mn)", "program": "dft", "known_error": "Its classing of a given order agreed with a second analysis for all 137 antiferromagnets in our tests, so it is as sure as the calculated order and structure."}, "notes": ["The remaining notes are on the crystal's structure and ground state.", "In our tests on five chlorides and bromides, the gap in r²SCAN with a U was up to 1.5 eV too narrow. We have tested no fluoride, whose gap may be several eV too narrow.", "r²SCAN+U+rVV10 can choose the wrong magnetic order, or give one to a crystal that really has none."], "caution": "The crystal's structure or ground state is in some doubt; see the notes after the results.", "structure": {"cell": {"a": 10.604, "b": 8.839, "c": 8.256, "beta": 133.3}, "sites": [["Mn", "4e", 0, -0.0613, 0.25], ["Ge", "8f", 0.1833, 0.4144, 0.2997], ["F", "8f", 0.1113, 0.1303, 0.6283], ["F", "8f", 0.1904, 0.1217, 0.3971], ["F", "8f", 0.2673, 0.3886, 0.9139]], "relaxed_in": "r²SCAN+U+rVV10 (U = 1.7 eV on Mn)", "starting_structure": "a calculated one from the Alexandria database"}, "values": {"is_altermagnet": false, "largest_spin_moment_within_a_sphere_μB": 4.25}, "ground_state": {"method": "r²SCAN+U+rVV10", "program": "dft", "energy_above_hull_meV_per_atom": 113, "magnetic_order": "antiferromagnetic"}, "notes_on_the_results": {"notes": ["In the calculated order, spins are opposed in all of the Mn–Mn pairs at 4.27 Å and in all at 5.12 Å. The real crystal's pattern can be another.", "It isn't an altermagnet, since an inversion takes one spin's atoms to the other's, which makes the two spins' bands the same at every k-point. None of the orders that were searched is one.", "The remaining notes are on the crystal's structure and ground state.", "The crystal's relaxation moved far from the starting structure.", "Started from a learned potential's guess instead, DFT relaxes the crystal into another form, with space group C2/c and 17.07 Å³ per atom, which is 22 meV per atom lower.", "Another structure of this formula, one built by analogy with a form of MnGe₂O₆, in space group P2_1/c, lies 56 meV per atom below the crystal."]}}